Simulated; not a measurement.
{"film": "amorphous In–Ga oxide (In:Ga = 1:1)", "defect": "an added H₂ molecule", "series": "H₂ molecules in amorphous In–Ga oxide (In:Ga = 1:1), from site to site", "method": "Plane-wave PAW DFT in our DFT code, at the one k-point (¼, ¼, ¼) and at the film's own fixed lattice. r²SCAN found the structures, with the middle of a smooth cutoff at 330 eV in the searches and then at 540 eV. HSE06, DD-PBE0 and HISS are single points at those structures, at 510 eV. DD-PBE0 has 1/ε∞ = 0.275 of exact exchange, by the film's calculated ε∞, and HISS is a double range-separated hybrid. An even number of electrons was relaxed without spin, and then tested for a lower magnetic state in r²SCAN, but in the hybrids only at saddles with a narrow gap. \"HSE06, relaxed\" is no single point, but has each structure converged again in HSE06. At each charge DFT relaxed starting structures about the site, and for a full shell that stayed there a learned potential proposed more. The lowest form at the site was taken, which needn't be the lowest in the cell. Where hops were searched, it then settled, step by step, into any lower minimum that it reaches with its electrons kept, either over less than 0.2 eV or, if that minimum is no hop away, by a way no higher than its lowest hop. Values are for the settled form unless they say otherwise. Only intact H₂ was searched, and a split pair may lie lower. Its turning is treated as a harmonic vibration, which is crude in a wide void. A formation energy has the Fermi level at the conduction edge, counts O from ½O₂ and H from ½H₂ at rest, and has Kumagai and Oba's correction for a charge's images. A level (q/q′) is the Fermi level at which those charges tie. Levels are counted from the same method's conduction edge in the perfect cell, with its atoms at rest, so a negative one is in the gap and a positive one in the band. That edge is at Γ, from a 2×2×2 mesh. Electrons that spread over more than a quarter of the atoms are the band's, and give no value. Atoms' shares and charges, lengths and harmonic wavenumbers are r²SCAN's. A free energy adds the ideal gas and three modes for each atom that comes or goes, and no other change in the film's vibrations or edges. To see whether the glass itself had relaxed, each full shell's form was undone, with any missing O put back in the best of up to 25 holes. A form one hop away wasn't, and may include such a gain. It's the end of one of the lowest few hops, and others may end lower. In, Ga and Zn count as bonded to O within 2.65, 2.35 and 2.5 Å, and to H within 2.45, 2.2 and 2.25. A bond to O is broken or made if it passes that by 0.15 Å on both sides. Coordinates are in Å from the O, the vacant site, the H or the middle of two H.", "film's_making": "The film is modelled by 8 cubic, periodic and stoichiometric cells of 180 atoms, with no surface and no hydrogen of their own. A learned potential cooled each from a melt, at 10 K/ps from 1,900 to 700 K, at no pressure. r²SCAN relaxed the cells to zero pressure, though a cube keeps a shear stress of about 1 GPa, and aged them: it put a vacancy (neutral, and +2) or a proton at each O, or a hydride beside each metal atom, relaxed, undid that and relaxed again, and kept any form that was over 0.04 eV lower with no O–O or metal–metal bond. A wider search can still find lower ones. A sputtered or ALD film isn't made so, and its structure may differ.", "known_errors": "At 34 sites r²SCAN's search was repeated with twice the effort and another seed. Of their 60 forms, 49 kept their energy within 0.05 eV. Seven came out lower, by up to 0.4 eV (about 30% of r²SCAN's gap), and four higher, by up to 0.75. Forms in five compositions were relaxed again in cells eight times as large, in r²SCAN at the lower cutoff and with no new search. Some bare vacancies then gave their electrons to the band, and fell by 0.4 to 1.5 eV (30% of r²SCAN's gap or more), so the small cell can hold forms that a film wouldn't. They were all three neutral ones whose filled level lay within 0.3 eV of the conduction edge, three of 13 from there to 0.7, and seven of nine at +1 within 0.6, but none of 13 deeper forms. With electrons kept at the defect, 39 levels moved by 0.05 eV (root mean square; 4% of that gap), and 81 formation energies by 0.06, but 20 others, in which more than five atoms move over 0.5 Å, by 0.18 (15%). At the same structures, 16 r²SCAN levels differed in VASP by 0.04 eV, and 40 formation energies by 0.07 (root mean squares; 3 and 5% of the gap). From each method's conduction edge, 29 levels lay on average 0.57 eV higher in r²SCAN than in the RPA with G₀W₀'s edge, and 0.40 higher in HSE06 (19 and 14% of G₀W₀'s gap). DD-PBE0's and HISS's differed from the RPA's by 2 and 5% of it (root mean squares), though their gaps are 17% wider.", "lab_check": "We found no measured energy of H₂ in such a film, so that is unchecked. In crystalline ZnO, r²SCAN's harmonic H–H stretch was 1.4% under the one that measured lines imply.", "cell": {"atoms": "In36 Ga36 O108", "side_Å": 13.23, "film's_density_g/cm³": 6.02}, "site": "cell 6, site 174, an O that was chosen beside its cell's widest void", "cell's_gap_eV": {"r²SCAN": 1.8, "HSE06": 2.84, "DD-PBE0": 3.78, "HISS": 3.79, "HSE06, relaxed": 2.9}, "charges": [{"charge": "0", "starting_structures": "33, of which 4 went to another place or bonding", "hydrogen_is": "H₂", "hydrogen": [{"nearest_O_Å": 2.247, "other_H_Å": 0.749, "Bader_charge_e": 0.0}, {"nearest_O_Å": 2.479, "other_H_Å": 0.749, "Bader_charge_e": -0.01}], "from_the_chosen_site_Å": 2.77, "film's_change": {"furthest_move": "O by 0.08 Å"}, "atoms_within_3.5_Å_xyz": "H -0.14 -0.34 0.07; H 0.14 0.34 -0.07; O -0.83 -2.48 0.11; In -2.21 0.56 -1.36; O 2.55 0.78 -0.44; O -1.80 2.19 -0.26; Ga 1.11 1.22 2.53; O 1.25 -1.96 -2.06; O 0.39 -0.52 3.10; O -3.07 -0.79 -0.01; O -1.11 -0.03 -2.99; O 0.58 2.59 -1.78; O -0.63 1.75 2.64; O 2.58 -1.92 0.67; In 2.91 -1.11 -1.24; In 1.05 -3.21 0.61; O 1.89 2.60 1.38", "H's_wavenumbers_cm⁻¹": [4281, 617, 437, 380, 271, 190], "formation_energy_eV": {"r²SCAN": 0.01, "HSE06": 0.12, "DD-PBE0": 0.11, "HISS": 0.06, "HSE06, relaxed": 0.12}, "to_add_for_a_free_energy_eV": {"for its H, against 0.05 bar of H₂": {"100 °C": 0.57, "250 °C": 0.77, "400 °C": 0.96}}}], "note_on_the_runs": "A run of rough relaxations has up to four, with the time of all and the steps of the longest.", "run_times": ["rough r²SCAN relaxations of a search, in our DFT code, 11 runs (180 to 182 atoms): 53 to 651 s each on 8 vCPUs (AMD EPYC).", "relaxations with a learned potential, and not DFT (182 atoms): 7 s on one shared H100.", "r²SCAN relaxation and single point, in our DFT code, 2 runs (180 to 182 atoms): 261 to 306 s each on 8 vCPUs (AMD EPYC).", "single points in HSE06, DD-PBE0, HISS, with the search for lower states, in our DFT code, 2 runs (180 to 182 atoms): 42 to 57 s each on one H200.", "HSE06 relaxation and single point, in our DFT code, 2 runs (180 to 182 atoms): 26 to 28 s each on one H200.", "r²SCAN force constants by finite differences, in our DFT code (182 atoms): 522 s on 8 vCPUs (AMD EPYC).", "the molecule H₂ in each method, in our DFT code (2 atoms): 149 s on 8 vCPUs (AMD EPYC).", "single points in r²SCAN, HSE06, DD-PBE0, HISS, with the search for lower states, in our DFT code (180 atoms): 139 s on one H200.", "single points in HSE06, with the search for lower states, in our DFT code (180 atoms): 39 s on one H200."]}